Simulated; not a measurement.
{"property": "how strain changes a hop's barrier", "host": "wurtzite BeO", "formula": "BeO", "defect": "an interstitial Ga", "symbol": "Ga_i", "method": "Plane-wave PAW DFT, in a supercell of 224 sites with one k-point away from Γ, Gaussian smearing of 0.01 eV and no symmetry, at 0 K and without vibrations, dispersion or spin–orbit coupling. The starts are the lowest form and the highest saddle of the lowest path for long-range travel that a search with elastic bands had found in r²SCAN, without strain and with an older build. r²SCAN relaxed the atoms to 0.005 eV/Å without strain, and to 0.01 at each strain of the series. The saddle, to twice those forces, came from a minimum-mode search that tested its curvature and order once but not its ends, and was mostly followed by relaxations across that mode and our own Newton steps along it. HSE06 and PBEsol each moved the atoms again, without strain. Each method has its own lattice and elastic constants, and its cutoff's middle is 570 eV in r²SCAN, 510 eV in HSE06 and 510 eV in PBEsol. Each relaxed cell was searched for lower electronic states. A strained one starts from the unstrained structure and magnetic order, so another form may come lower under strain. Dipoles come from the stress less the perfect supercell's, averaged over the defect's own symmetry. Charged formation energies have Kumagai and Oba's correction, with r²SCAN's static permittivity and its slope in the strain. Their dipoles take the band edge's own slope, in place of the program's estimated offset. A barrier is a plain difference of energies.", "known_error": "This kind missed its check against measurements. The main methods missed five measured migration volumes, all small, by 93% of their mean size on average. Only one was in a host with a gap, germanium, where r²SCAN has the right sign but over twice the size. No saddle's anisotropy was checked. A migration volume can depend on the supercell's size, mostly in oxides and Ge. In r²SCAN a larger supercell changed 13 of 77 migration volumes by over 10% and 0.5 Å³, with a median of 19% among those. Ten of them were among the 32 in oxides, and two among the five in Ge.", "definitions": "Strain and stress are positive in tension. The conventional cell's a lies along x and its b in the plane of x and y, and tensors are listed as xx, yy, zz, yz, xz and xy. The elastic dipole is minus the formation energy's slope in the strain, with the atoms' chemical potentials fixed. The relaxation volume is that energy's slope in the pressure, where 1 Å³ is 6.24 meV/GPa. It's the crystal's change of volume at a fixed number of sites. An atom's listed neighbours are only its nearest, and may leave out bonds that are over about a tenth longer. A charged defect's values depend on where its electrons go, and have the Fermi level tied to the valence band's top unless they name the conduction band. Where a strain splits either edge, dipoles and slopes take its mean. The barrier is the saddle's energy over the lowest form's, which needn't lie beside it, and leaves out the defect's formation. The migration dipole is the saddle's less the mean over the lowest form's orientations, and a positive migration volume means that pressure raises the barrier. Under biaxial strain the crystal is a film on the named plane with a free face, and under uniaxial stress a bar along the named direction with free sides, both by linear elasticity. Slopes are for the printed orientation under each equivalent plane or direction. The series takes at each sign the one that lowers the energy most, as if the defect could turn, and does so for the form and the saddle separately, so it gives the easiest copy of this hop, which needn't be enough for long-range travel. The barrier's slopes hold only while a strain splits the lowest form's orientations by less than kT.", "notes": ["In its lowest form the added Ga has taken a site of Be, and the lattice nearby has made room for the Be that it ousted.", "Another saddle on the path lay within 0.15 eV of this one, and could become the highest under strain.", "This charge needn't be the stable one at a given Fermi level.", "Without strain, one such path runs only within one plane, or any equivalent one, and the search found none as low that spreads further."], "host_crystal": {"space_group": "P6_3mc", "a_b_c_Å": {"r²SCAN": [2.691, 2.691, 4.371], "HSE06": [2.684, 2.684, 4.357], "PBEsol": [2.692, 2.692, 4.371]}, "volume_per_atom_Å3": {"r²SCAN": 6.85, "HSE06": 6.8, "PBEsol": 6.86}, "bulk_modulus_GPa": {"r²SCAN": 225, "HSE06": 228, "PBEsol": 217}, "elastic_constants_in_r²SCAN_GPa": {"C11": 462, "C12": 125, "C13": 87, "C33": 501, "C44": 149, "C66": 168}, "band_gap_eV": {"r²SCAN": 8.56, "HSE06": 9.65, "PBEsol": 7.52}, "gap_under_pressure_meV_per_GPa": {"r²SCAN": 49.3, "HSE06": 50.0, "PBEsol": 48.1}}, "lowest_form": {"charge": 1, "net_spin_μB": 0, "structure_in_r²SCAN": {"point_group_within_0.1_Å": "m", "in_words": "One Ga has 3 O at 1.85 to 1.94 Å and 1 Be at 2.00 Å, and lies 0.29 Å from a site of Be, which in the perfect crystal has 4 neighbours at a mean 1.65 Å. One Be lies between the sites, with 3 O at 1.58 to 1.61 Å, 3 Be at 1.99 to 2.09 Å and 1 Ga at 2.00 Å. One O has 4 Be at 1.58 to 1.65 Å, and lies 0.57 Å from a site of O, which in the perfect crystal has 4 neighbours at a mean 1.65 Å. The host's other largest moves are O by 0.46 Å, O by 0.45 Å, Be by 0.32 Å and Be by 0.31 Å.", "nearest_atoms_Å": ["Ga -0.33 -0.19 -1.35", "Be 0.73 0.42 0.23", "O -0.40 -0.23 1.12", "O 2.16 -0.24 0.58", "O 0.87 1.99 0.58", "Be -1.81 -1.05 1.20", "Be 0.89 -1.23 1.33", "Be -0.61 1.38 1.34", "O -1.90 -1.10 -1.72", "O 1.16 -1.29 -1.90", "O -0.53 1.65 -1.90", "Be 2.34 1.35 1.19"]}, "Bader_charges_and_volumes_in_r²SCAN": "Ga +0.70 e and 11.7 Å³; Be +1.64 e and 1.4 Å³; O -1.76 e and 11.3 Å³; the perfect host's Be +1.76 e and 1.4 Å³; the perfect host's O -1.76 e and 12.3 Å³", "elastic_dipole_eV": {"r²SCAN": [19.2, 23.4, 43.9, -0.5, -0.9, -3.6], "HSE06": [19.5, 23.7, 43.6, -0.5, -0.8, -3.6], "PBEsol": [18.8, 22.5, 42.0, -0.3, -0.6, -3.2]}, "relaxation_volume_Å3": {"r²SCAN": 20.5, "HSE06": 20.4, "PBEsol": 20.4}, "relaxation_volume_with_the_Fermi_level_at_the_conduction_band_Å3": {"r²SCAN": 28.4, "HSE06": 28.4, "PBEsol": 28.1}}, "saddle": {"charge": 1, "net_spin_μB": 0, "structure_in_r²SCAN": {"point_group_within_0.1_Å": "1", "in_words": "One Ga lies between the sites, with 2 O at 1.85 to 1.87 Å, 5 Be at 2.04 to 2.35 Å and 1 O at 2.12 Å. One Be lies between the sites, with 3 O at 1.59 to 1.80 Å and 1 Ga at 2.04 Å. One O has 3 Be at 1.58 to 1.68 Å and 1 Ga at 1.85 Å, and lies 0.58 Å from a site of O, which in the perfect crystal has 4 neighbours at a mean 1.65 Å. A site of Be, which in the perfect crystal has 4 neighbours at a mean 1.65 Å, is empty, with 1 O at 1.66 Å, 2 O at 1.92 to 1.99 Å and 1 O at 2.23 Å from its middle. A site of Be, which in the perfect crystal has 4 neighbours at a mean 1.65 Å, is empty, with 4 O at 1.70 to 1.99 Å from its middle. In all, the count of empty sites is 2, and that of guests and atoms off their own sites 4. The host's other largest moves are O by 0.46 Å, Be by 0.43 Å, O by 0.34 Å and O by 0.34 Å.", "nearest_atoms_Å": ["Be 0.55 -0.94 -1.01", "O 0.47 -1.00 1.97", "Ga 0.21 0.23 0.62", "Be -0.88 1.35 -1.07", "O -2.21 2.14 -0.87", "Be 0.49 -2.59 2.04", "O 0.51 -2.52 -0.88", "O -1.10 -0.24 -1.18", "O 0.53 2.18 -0.96", "Be 1.94 -0.25 2.15", "O 2.05 -0.18 -1.06", "Be -1.01 -0.29 2.31", "O -0.85 1.30 1.74", "O 1.83 1.33 1.45", "Be 1.90 1.34 -0.44"]}, "Bader_charges_and_volumes_in_r²SCAN": "Ga +0.62 e and 11.2 Å³; Be +1.73 e and 1.5 Å³; O -1.64 e and 11.2 Å³", "elastic_dipole_eV": {"r²SCAN": [24.0, 18.2, 56.2, -1.7, -0.3, 0.9], "HSE06": [22.6, 18.6, 58.6, -0.7, -0.6, 2.1], "PBEsol": [24.0, 18.5, 51.8, -1.5, -0.2, 0.9]}, "relaxation_volume_Å3": {"r²SCAN": 23.4, "HSE06": 23.4, "PBEsol": 23.1}, "relaxation_volume_with_the_Fermi_level_at_the_conduction_band_Å3": {"r²SCAN": 31.3, "HSE06": 31.4, "PBEsol": 30.8}}, "hop": {"largest_moves_between_its_ends": "Ga by (-0.8, 1.4, 0.0) Å, Be by (-0.5, 0.1, 1.0) Å and Be by (0.2, 0.5, -1.0) Å", "barrier_eV": {"r²SCAN": 1.51, "HSE06": 1.59, "PBEsol": 1.34}, "migration_dipole_eV": {"r²SCAN": [2.8, -3.1, 12.3, -1.7, -0.3, 0.9], "HSE06": [1.0, -3.0, 15.0, -0.7, -0.6, 2.1], "PBEsol": [3.3, -2.1, 9.8, -1.5, -0.2, 0.9]}, "migration_volume_Å3": {"r²SCAN": 2.8, "HSE06": 3.0, "PBEsol": 2.7}, "slopes_of_the_barrier": {"meV_per_%_of_biaxial_strain": {"(0 0 1)": {"r²SCAN": 46, "HSE06": 74, "PBEsol": 25}}, "meV_per_%_of_strain_under_uniaxial_stress": {"[1 0 0]": {"r²SCAN": -19, "HSE06": 2, "PBEsol": -25}, "[1 1 0]": {"r²SCAN": 26, "HSE06": 18, "PBEsol": 16}, "[0 1 0]": {"r²SCAN": 46, "HSE06": 64, "PBEsol": 36}}}, "classical_rates_with_an_assumed_prefactor_of_1e13_per_s": {"at_400_°C": {"log10_of_hops_per_s": {"r²SCAN": 1.7, "HSE06": 1.1, "PBEsol": 3.0}, "factor_at_1_GPa_of_pressure": {"r²SCAN": 0.74, "HSE06": 0.72, "PBEsol": 0.75}, "range_of_the_methods_in_decades": 1.9}}}, "agreement_of_the_methods": "Each of the defect's volumes and slopes has 3 methods. Of the 9 that aren't close to zero, they differ on the sign of 1 (the uniaxial slope for the barrier on [1 0 0]), and their range is a median 11% of the largest size.", "series_in_r²SCAN": {"hydrostatic_pressure": {"volume_change_%": [-1.5, 0.0, 1.5], "pressure_GPa": [3.47, 0.0, -3.27], "lowest_form": {"mean_distance_from_Ga_to_its_3_nearest_O_Å": [1.899, 1.907, 1.915]}, "saddle": {"mean_distance_from_Ga_to_its_2_nearest_O_Å": [1.854, 1.86, 1.867]}, "barrier_eV": [1.566, 1.506, 1.447]}, "biaxial_strain_on_(0 0 1)": {"strain_%": [-2.0, -1.0, 0.0, 1.0, 2.0], "stress_GPa": [-12.19, -5.82, 0.0, 5.32, 10.16], "volume_change_per_unit_strain": 1.65, "lowest_form": {"mean_distance_from_Ga_to_its_3_nearest_O_Å": [1.87, 1.888, 1.907, 1.929, 1.953]}, "saddle": {"mean_distance_from_Ga_to_its_2_nearest_O_Å": [1.86, 1.858, 1.86, 1.869, 1.886]}, "barrier_eV": [1.5, 1.483, 1.506, 1.564, 1.607]}, "uniaxial_stress_along_[1 0 0]_unless_another_is_named": {"strain_%": [-1.0, 0.0, 1.0], "stress_GPa": [-4.33, 0.0, 4.08], "volume_change_per_unit_strain": 0.62, "lowest_form": {"direction": ["[1 0 0]", null, "[0 1 0]"], "mean_distance_from_Ga_to_its_3_nearest_O_Å": [1.9, 1.907, 1.916]}, "saddle": {"direction": ["[0 1 0]", null, "[1 0 0]"], "mean_distance_from_Ga_to_its_2_nearest_O_Å": [1.859, 1.86, 1.865]}, "barrier_eV": [1.494, 1.506, 1.569]}}, "run_times": ["r²SCAN relaxation and search for lower states of the perfect supercell, in the DFT code (224 atoms): 176 s on 8 vCPUs (AMD EPYC).", "r²SCAN relaxation and search for lower states, in the DFT code (225 atoms): 196 s on 8 vCPUs (AMD EPYC 9755).", "r²SCAN relaxations and searches for lower states under strain of the perfect supercell, in the DFT code, 4 runs (224 atoms): 192 to 613 s each on 8 vCPUs (AMD EPYC).", "r²SCAN relaxations and searches for lower states under strain, in the DFT code (225 atoms): 1,175 s on 8 vCPUs (AMD EPYC 9755).", "r²SCAN saddle search and search for lower states, in the DFT code (225 atoms): 711 s on 8 vCPUs (AMD EPYC 9755).", "r²SCAN saddle searches and searches for lower states under strain, in the DFT code (225 atoms): 4,068 s on 8 vCPUs (AMD EPYC 9755).", "HSE06 relaxation and search for lower states of the perfect supercell, in the DFT code (224 atoms): 24 s on one H200.", "HSE06 relaxation and search for lower states, in the DFT code (225 atoms): 40 s on one H100.", "HSE06 saddle search and search for lower states, in the DFT code (225 atoms): 97 s on one H100.", "PBEsol relaxation and search for lower states of the perfect supercell, in the DFT code (224 atoms): 72 s on 8 vCPUs (AMD EPYC).", "PBEsol relaxation and search for lower states, in the DFT code (225 atoms): 105 s on 8 vCPUs (AMD EPYC 9755).", "PBEsol saddle search and search for lower states, in the DFT code (225 atoms): 189 s on 8 vCPUs (AMD EPYC 9755)."]}